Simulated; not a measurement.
{"formula": "Co2B", "space_group": "Pnma", "property": "surface energy and work function", "of": {"face": "(1 0 0)", "terminations": ["Co, with 2 B at 0.52 Å beneath it as cut", "Co, with Co at 0.21 Å beneath it as cut"]}, "method": {"name": "r²SCAN on a slab", "program": "dft", "known_error": "In our r²SCAN tests on four faces of Fe and Ni, work functions were 0.25 to 1.0 eV too low, and Fe's mean surface energy matched measurement; other magnets' are untested."}, "notes": ["The slab was started in the crystal's magnetic order, and no other was tried at the face.", "The surface stress is rough: in our test on one face of a metal, it went from 0.8 to 1.9 N/m with the mesh and the thickness.", "The moments are sizes, for each element's outermost atoms, however deep those lie. Each is within a sphere whose radius is about 0.4 of its atom's shortest bond, so a change in that bond at the face changes the value by that alone.", "The cut breaks 49.4 Co–Co (2.39 to 2.75 Å) and 34.6 Co–B (2.06 to 2.40 Å) bonds per nm², for the two new faces together.", "The slab's two sides differ, so its energy and stress are their means, and any pair of numbers is in the order of the terminations.", "The slab is bare and stoichiometric. A learned potential (PET-OMat) chose its cut and starting positions, from which r²SCAN relaxed it, with its middle held. A reconstruction may have been missed, and no other thickness was tried.", "The remaining notes are on the crystal's structure and ground state.", "r²SCAN puts the magnetic metals Cr, Fe and Co too low in energy beside many of their compounds, so one that has been made can seem unstable, most of all where that element is among its competing phases.", "r²SCAN can give a metal moments that are too large, or that the real one lacks, and can choose the wrong order."], "caution": "The crystal's structure or ground state is in some doubt; see the notes after the results.", "structure": {"cell": {"a": 5.15, "b": 3.302, "c": 6.127}, "sites": [["Co", "4c", 0.02, 0.25, 0.1723], ["Co", "4c", 0.1489, 0.25, 0.5659], ["B", "4c", 0.2534, 0.25, 0.8847]], "relaxed_in": "r²SCAN", "starting_structure": "a calculated one from the Alexandria database", "slab": {"atoms": 24, "thickness_A": 10.3, "surface_cell": {"a": 3.3, "b": 6.13, "gamma": 90.0}}}, "values": {"mean_surface_energy_J_per_m2": 2.6, "work_function_eV": [4.13, 4.49], "mean_tensile_surface_stress_averaged_over_directions_N_per_m": 4.0, "outer_atoms_move_out_from_slab_middle_A": [{"Co": 0.03}, {"Co": -0.09}], "moment_within_spheres_of_topmost_atoms_μB": [{"Co": 1.21}, {"Co": 1.9}], "their_moment_within_spheres_in_the_crystal_μB": [{"Co": 0.92}, {"Co": 1.44}]}, "ground_state": {"method": "r²SCAN", "program": "dft", "energy_above_hull_meV_per_atom": 104, "magnetic_order": "ferromagnetic"}, "notes_on_the_results": {"notes": ["Another cut of this face gives 2.67 J/m², as the mean of its two sides.", "The remaining notes are on the crystal's structure and ground state.", "Another structure of this formula, a measured one (COD 1511063) in space group I4/mcm, lies 95 meV per atom below the crystal."]}, "run_times": {"this_property": ["The learned potential PET-OMat, first guess at the structure, which DFT may not use (12 atoms): 16 s on 4 vCPUs (Intel Xeon).", "The learned potential PET-OMat, screening and relaxations of candidate slabs, 3 runs (at most 96 atoms): from 60 s (1 face) to 2.1 min (13 faces) on 16 vCPUs, summing to 4.3 min.", "r²SCAN relaxation in a fixed cell, 4 runs (spin-polarised, cell with vacuum): from 70 s (24 atoms, 77 k-points, 6 steps) to 12 min (48 atoms, 36 k-points, 7 steps) on 16 vCPUs (Intel Xeon), summing to 22 min.", "r²SCAN single point, 8 runs (spin-polarised): from 34 s (12 atoms, 2,057 k-points) to 5.2 min (72 atoms, 63 k-points, cell with vacuum) on 16 vCPUs, summing to 17 min.", "Together these used 12 vCPU-hours.", "These runs were for 4 cuts of its faces together."]}}